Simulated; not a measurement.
{"formula": "MgZn3Se4", "space_group": "P-43m", "property": "a dopant's or impurity's charge states, levels and formation energy", "of": {"defect": "I on Se's site"}, "series": ["Guests on Se's site in MgZn3Se4 (P-43m)", "I on Se's site in different crystals"], "results": {"r²SCAN": {"method": {"name": "r²SCAN supercell at one k-point, searched from several starting structures in PBEsol, corrected for its size, and set against HSE06's band edges, with the energies of the states that are stable or nearly so from a larger supercell of 96 atoms", "program": "VASP 6.6.1 for the supercells and the alignment of the band edges, and our DFT code for the host's permittivities, gap in HSE06 and competing phases, with our own scripts for the search, the relaxations and the size correction", "known_error": "As it's run here, 16 levels of single donors were 0.12 eV from measured ones on average, or 39% of their mean depth. It gave no value for 4 more, which may be the harder ones. The tests of the method as it's run here weren't blind: the calculation, and our rules for which values count, were refined after results on those cases had been seen, though nothing was fitted to them. With earlier builds and no larger supercell, a blind test missed our pass mark on 20 donors, whose depths were 0.15 eV from measured ones on average (75% of the mean depth). Formation energies were checked only for 8 interstitial 3d metals in Si, and were 0.43 eV (16%) from measured ones on average, and mostly too low.", "formation_energies": "They are VASP's, all lowered by 0.01 eV, which is our DFT code's difference from it on single points at a charge of +1, each with its own elements. That is because VASP's PAW files here are lighter."}, "values": {"host_band_gap_in_HSE06_eV": 2.64, "stable_charges": [1, 0], "transition_levels": [{"charges": "+1/0", "rests_on": "a hydrogen-like model with r²SCAN's band mass", "above_valence_band_eV": 2.61, "below_conduction_band_eV": 0.03, "kind": "shallow donor"}], "formation_energy_with_fermi_level_at_valence_band_top_eV": {"+1": -1.06, "0": 1.55}, "formation_energy_with_fermi_level_in_mid_gap_eV": 0.26, "growth_for_these_energies": {"favours_the_defect": "most", "chemical_potentials_from_elements_at_0_K_eV": {"I": -1.22, "Se": -1.7}, "in_equilibrium_with": ["the phases into which the crystal would decompose, in its place", "elemental Zn", "solid ZnSe from the Materials Project", "solid MgI₂ from the Materials Project", "solid MgSe from the Materials Project"]}}, "bader_charges": {"method": "Bader's partition of r²SCAN's density in our DFT code, on VASP's structures and spins, in units of e. They are usually much smaller than formal charges.", "by_the_cell's_charge": {"+1": {"guest": -0.56, "atom_that_it_replaces": -1.04, "nearest_neighbours": [{"element": "Mg", "count": 1, "mean_charge": 1.64, "in_the_perfect_crystal": 1.64}, {"element": "Zn", "count": 3, "mean_charge": 0.83, "in_the_perfect_crystal": 0.84}]}}}, "second_code": {"method": "Our DFT code repeated the stable states in r²SCAN as single points on VASP's structures and spins, with its own PAW files and its own energies of the elements. It then searched each for a lower electronic state, with the spin free and the atoms held. The structures, the band edges, any change in a larger supercell and any hydrogen-like estimate are taken from the first calculation, so those aren't checked.", "formation_energy_from_the_elements_in_mid_gap": {"VASP_eV": 0.75, "dft_eV": 0.74, "difference_as_percent": -1.6}, "search_by_charge": {"+1": "It found no state more than 0.05 eV lower."}}}, "HSE06": {"method": {"name": "HSE06 supercell at one k-point, with the atoms relaxed from where r²SCAN left them after a search in PBEsol, and corrected for its size, with r²SCAN's changes of energy in a larger supercell of 96 atoms", "program": "Our DFT code, after the semilocal runs in VASP 6.6.1, with our own scripts for the search, the relaxations and the size correction", "known_error": "As it's run here, 19 levels of single donors were 0.10 eV from measured ones on average, or 32% of their mean depth. It gave no value for 1 more, which may be the harder ones. The tests of the method as it's run here weren't blind: the calculation, and our rules for which values count, were refined after results on those cases had been seen, though nothing was fitted to them. With an earlier build of VASP, no larger supercell and the atoms held, a blind test missed our pass mark on 20 donors, whose depths were 0.13 eV from measured ones on average (59% of the mean depth)."}, "values": {"host_band_gap_eV": 2.64, "stable_charges": [1, 0], "transition_levels": [{"charges": "+1/0", "rests_on": "a hydrogen-like model with r²SCAN's band mass", "above_valence_band_eV": 2.61, "below_conduction_band_eV": 0.03, "kind": "shallow donor"}]}}, "DD-RSH-CAM": {"method": {"name": "DD-RSH-CAM supercell at one k-point, with the atoms relaxed from where r²SCAN left them after a search in PBEsol, and corrected for its size, with r²SCAN's changes of energy in a larger supercell of 96 atoms", "program": "Our DFT code, after the semilocal runs in VASP 6.6.1, with our own scripts for the search, the relaxations and the size correction", "known_error": "As it's run here, 20 levels of single donors were 0.15 eV from measured ones on average, or 50% of their mean depth, and mostly too deep. The tests of the method as it's run here weren't blind: the calculation, and our rules for which values count, were refined after results on those cases had been seen, though nothing was fitted to them. With an earlier build of VASP, no larger supercell and the atoms held, a blind test missed our pass mark on 17 donors, whose depths were 0.19 eV from measured ones on average (79% of the mean depth)."}, "values": {"host_band_gap_eV": 3.37, "stable_charges": [1, 0], "transition_levels": [{"charges": "+1/0", "rests_on": "a hydrogen-like model with r²SCAN's band mass", "above_valence_band_eV": 3.34, "below_conduction_band_eV": 0.03, "kind": "shallow donor"}]}}}, "agreement": "The functionals r²SCAN, HSE06 and DD-RSH-CAM agree that this defect can turn positive (a donor level), and that it is stable at a charge of +1 and 0. A level counts here however deep it is, and needn't dope the crystal. The one level that can be compared is (+1/0): r²SCAN, HSE06 and DD-RSH-CAM make it shallow by the same hydrogen-like model, and differ by under 1% of the gap. These results aren't independent: the hybrids start from r²SCAN's structures and spins, or from each other's, and try no other charge, and r²SCAN takes HSE06's band edges.", "formation_energy_from_the_elements_in_mid_gap": {"about": "The guest comes from its element at 0 K, and any atom that it replaces returns to its own, so no compound limits their chemical potentials. The Fermi level is in the middle of HSE06's gap, and each method has its own lowest charge there. The elements have r²SCAN's structures and magnetic orders in each method, but for weak moments and moves worth under 0.05 eV, and any change that r²SCAN found in a larger supercell is added in each. Unless it's noted otherwise, the r²SCAN and rev-vdW-DF2 values are VASP's, shifted by our DFT code's difference from it on single points in r²SCAN. The HSE06 value comes from the same code and supercells as its levels, with no dispersion forces. The rev-vdW-DF2 value comes from single points in VASP on r²SCAN's structures and spins, at each charge within 0.5 eV of the lowest in r²SCAN. HSE06's and rev-vdW-DF2's formation energies haven't been checked against measurements.", "r²SCAN": {"program": "VASP, shifted towards our DFT code", "charge": 1, "energy_eV": 0.74}, "HSE06": {"program": "our DFT code", "charge": 1, "energy_eV": 0.72, "by_charge_with_fermi_level_at_valence_band_top_eV": {"+1": -0.6}}, "rev-vdW-DF2": {"program": "VASP, shifted towards our DFT code", "charge": 1, "energy_eV": 0.69}, "agreement": {"on_the_sign": "they agree", "spread_eV": 0.05, "spread_as_percent_of_the_mean_size": 7}}, "explaining_quantities": {"about": "These are for the first supercell, and the charges that came out stable, except those whose energy is only an estimate. Each functional relaxes from the last one's structure, and stops once it's predicted to gain under 8 meV more (16 in r²SCAN, after its first step), so distances may be a few hundredths of an Å off its own minimum, or still the last one's. One k-point can split bonds that should be equal, by as much as 6% for a soft centre in a narrow gap, and so a splitting of that size doesn't show a real distortion. A guest's move off its site may be false too. Orbitals are Kohn–Sham ones at the supercell's one k-point, which misses the band edges, and count from that functional's own valence-band top with no correction for the cell's charge, so they aren't transition levels. The nearest atoms needn't all be bonded.", "host_band_edges_on_r²SCAN's_structure_with_the_mean_potentials_aligned": {"r²SCAN": {"valence_band_top_eV": 0.0, "conduction_band_bottom_eV": 2.12}, "HSE06": {"valence_band_top_eV": -0.35, "conduction_band_bottom_eV": 2.29}}, "host_static_permittivity_in_r²SCAN_principal_values": [8.8, 8.8, 8.8], "r²SCAN": {"moments_and_shares": "within VASP's atomic spheres", "nearest_atoms_of_the_replaced_atom_Å": {"Zn": [2.46, 2.46, 2.47], "Mg": [2.54]}, "by_charge": {"+1": {"no_atom_moved_in_this_functional": true, "nearest_atoms_Å": {"Zn": [2.79, 2.8, 2.82], "Mg": [2.82]}, "guest_off_its_site_Å": 0.01, "largest_move_of_a_host_atom_Å": 0.35, "the_cell's_moment_μB": 0, "highest_filled_orbital": {"eV": -0.49, "percent_on_the_guest": 0}, "lowest_empty_orbital": {"eV": 3.46, "percent_on_the_guest": 2}}}}, "HSE06": {"moments_and_shares": "Hirshfeld's and Voronoi's, in our DFT code", "nearest_atoms_of_the_replaced_atom_Å": {"Zn": [2.46, 2.46, 2.47], "Mg": [2.54]}, "by_charge": {"+1": {"nearest_atoms_Å": {"Mg": [2.79], "Zn": [2.81, 2.81, 2.82]}, "guest_off_its_site_Å": 0.01, "largest_move_of_a_host_atom_Å": 0.35, "the_cell's_moment_μB": 0, "highest_filled_orbital": {"eV": -0.52, "percent_on_the_guest": 0}, "lowest_empty_orbital": {"eV": 4.05, "percent_on_the_guest": 1}}}}, "DD-RSH-CAM": {"moments_and_shares": "Hirshfeld's and Voronoi's, in our DFT code", "nearest_atoms_of_the_replaced_atom_Å": {"Zn": [2.47, 2.47, 2.47], "Mg": [2.53]}, "by_charge": {"+1": {"no_atom_moved_in_this_functional": true, "nearest_atoms_Å": {"Zn": [2.8, 2.8, 2.82], "Mg": [2.8]}, "guest_off_its_site_Å": 0.01, "largest_move_of_a_host_atom_Å": 0.35, "the_cell's_moment_μB": 0, "highest_filled_orbital": {"eV": -0.52, "percent_on_the_guest": 0}, "lowest_empty_orbital": {"eV": 4.73, "percent_on_the_guest": 1}}}}}, "structure": {"host": {"relaxed_in": "r²SCAN", "relaxed_by": "our DFT code", "cell": {"a": 5.738}, "sites": [["Mg", "1a", 0, 0, 0], ["Zn", "3c", 0, 0.5, 0.5], ["Se", "4e", 0.2562, 0.2562, 0.2562]], "starting_structure": "an ordered model of a disordered alloy, made by putting other elements into a structure from the Materials Project or the Crystallography Open Database and relaxing it with the learned potential PET-OMat"}, "defect_in_r²SCAN": {"supercell_vectors_Å": [[-5.738, -5.738, 5.738], [-5.738, 5.738, 5.738], [-5.738, 0.0, -11.475]], "the_16_nearest_atoms_from_the_guest_by_charge_Å": {"+1": [["Zn", -1.66, 1.59, 1.58], ["Zn", 1.59, 1.58, -1.67], ["Mg", -1.63, -1.62, -1.63], ["Zn", 1.6, -1.69, 1.59], ["Se", 2.82, 0.01, 2.82], ["Se", 0.02, 2.82, 2.82], ["Se", 2.83, 2.81, 0.01], ["Se", -2.97, -0.03, 2.82], ["Se", -2.97, 2.83, -0.03], ["Se", -0.02, 2.83, -2.97], ["Se", 2.84, -0.03, -2.97], ["Se", -0.01, -2.98, 2.84], ["Se", 2.85, -2.98, -0.02], ["Se", -2.95, -2.96, 0.02], ["Se", 0.02, -2.96, -2.96], ["Se", -2.96, 0.02, -2.97]]}}}, "notes": {"on all the methods": ["Charges from +1 to −1 were calculated, in a supercell of 48 atoms whose images lie 9.9 Å apart. There, at one mean-value k-point, away from Γ, VASP relaxed 19 defect structures with PBEsol, and then, with r²SCAN, the best at each charge that the defect held. A relaxation stops, often at its first step in the second functional, once it is predicted to gain under 4 meV more in the first or 8 meV in the second (16 after its first step), and that gain is counted. One that runs out of steps may have up to 50 meV left. The size correction (after Kumagai and Oba) uses a static permittivity of 8.8. Of the structures in PBEsol, 4 began from random distortions, at a charge of +1. Where PBEsol left other forms near the best there, the lowest few were relaxed in r²SCAN too. Last, two in PBEsol began from the best structure of a nearby charge. That stage found no clearly lower state that is counted.", "Only the nearest neighbours are listed, so longer bonds may be left out.", "Every value leaves out spin–orbit coupling, which in r²SCAN narrows the host's gap by 0.12 eV (6%).", "The host was relaxed with its symmetry kept. On a coarser k-mesh that both codes took, VASP's gap with the supercell's PAW files differs from our DFT code's in HSE06 by −0.017 eV (−0.7%), and in DD-RSH-CAM by −0.040 eV (−1.2%).", "DD-RSH-CAM's share of exact exchange comes from the electronic permittivity in r²SCAN, and wasn't made self-consistent. Fitted to the screening in the random-phase approximation on r²SCAN's bands, its inverse range is 1.21 Å⁻¹.", "The search can still miss a lower structure. In 91 settled defects of a random sample, twelve further random starting structures at each charge that they held lowered the least energy at some Fermi level by over 0.1 eV in 11, in r²SCAN's first supercell. The median of those falls was 0.4 eV (17% of the gap), and the largest 1.9 eV. Counting unstable charges too, 27 of 424 states fell by over 0.1 eV. This record's values include no such further random structures.", "To scale any error here, 0.1 eV is 3.8% of this crystal's gap in HSE06. The tests and other runs of ours that the methods' notes cite mostly used earlier builds of the programs."], "on r²SCAN": ["Aligned by the mean electrostatic potential, HSE06's valence-band top lies 0.35 eV below r²SCAN's, and its conduction-band bottom 0.17 eV above r²SCAN's, whose gap is 2.12 eV with the supercell's settings. Unless it is said below, a deep level stays put while those edges move, so its depth changes by that edge's shift.", "With r²SCAN, VASP also relaxed the states that are stable or nearly so in a larger supercell, of 96 atoms whose images lie 14.1 Å apart, and corrected them likewise. That changed their energies by −0.02 eV at +1. The results include those changes, while the structures are the first cell's. Any other charge takes the change of the nearest one that was repeated. Counting from the valence-band top, the first cell alone gave (+1/0) shallow, about 0.028 eV from the conduction-band bottom by a hydrogen-like model.", "The level (+1/0) is shallow: no deeper state of its electron was found by a search that began in PBEsol, and a hydrogen-like model with a calculated band mass of 0.16 free-electron masses binds it by roughly 0.028 eV.", "At a charge of +1, it has 3 Zn at 2.79 to 2.82 Å and 1 Mg at 2.82 Å, where Se had 3 Zn at 2.46 Å and 1 Mg at 2.55 Å.", "These energies put the crystal 14 meV per atom above its competing phases of other formulas, which is within the functional's error, so it is taken as level with them, which narrows the chemical potentials' range or fixes them.", "With the Fermi level at the valence-band top, the formation energy is 5.08 eV at a charge of −1. By these runs that charge is never stable, and in a larger cell the defect may not keep it.", "I₂ is taken as no richer than at 1000 K and 1 bar, and all else is at 0 K. With the Fermi level less than 1.06 eV above the valence-band top its energy is below zero, so it would form until it had pushed the Fermi level back.", "The supercell's shape and volume were held, and the strain around this I reaches its images, so the formation energies may be too high or too low.", "HSE06 often makes so wide a gap too narrow, by a few tenths of an eV or, in the widest, by over 2 eV, so levels may lie further from one edge or both than is given, and one just inside the true gap may be missed. The edges' error also passes into the formation energies of charged states, and of those with a shallow or localised carrier.", "The chemical potentials rest on energies at 0 K in r²SCAN, by our DFT code, of the elements, the host and any competing phases, each relaxed within its symmetry and searched for lower magnetic states in small cells. Those phases were picked from lists of known and predicted crystals by earlier calculations and learned potentials' estimates, so one may have been missed. Unmeasured cells that seem to be only the host with a little of the guest weren't counted."], "on HSE06": ["Our DFT code then relaxed the perfect cell and three of the defect's structures in HSE06, on the same lattice. The perfect cell's atoms hardly moved. The valence-band top and the gap of 2.64 eV are HSE06's by our DFT code for the crystal's own cell, whose atoms were relaxed likewise, but on a k-mesh and with its symmetry kept. That hardly changed the gap.", "At each structure's end our DFT code searched for a lower electronic state, with the net spin free. The atoms were held in that search, so it can miss a state that is lower only once they have moved. For the states that count it found none more than 0.03 eV lower.", "With r²SCAN, VASP also relaxed the states that are stable or nearly so in a larger supercell, of 96 atoms whose images lie 14.1 Å apart, and corrected them likewise. That changed their energies by −0.02 eV at +1. HSE06 wasn't run in that cell, and its energies at those charges are given the same changes. Any other charge takes the change of the nearest one that was repeated.", "As the Fermi level rises through the gap, the defect's charge goes from +1 to 0. (+1/0) is shallow: no deeper state of its electron was found, and a hydrogen-like model with a calculated band mass of 0.16 free-electron masses binds it by roughly 0.028 eV. No negative state was found to be stable in the gap.", "Counting from the valence-band top, the study from r²SCAN's energies, in the same gap, has (+1/0) shallow, about 0.028 eV from the conduction-band bottom by a hydrogen-like model.", "At a charge of +1, it has 1 Mg at 2.79 Å and 3 Zn at 2.81 Å, where Se had 3 Zn at 2.46 Å and 1 Mg at 2.55 Å.", "The defect's own relaxation in HSE06 gained 0.00 eV at +1, 0.00 eV at 0 and 0.02 eV at −1.", "A shallow level's depth isn't the hybrid's own, since the model takes the mass and permittivity that the study in r²SCAN used. HSE06 often makes so wide a gap too narrow, by a few tenths of an eV or, in the widest, by over 2 eV, so levels may lie further from one edge or both than is given, and one just inside the true gap may be missed."], "on DD-RSH-CAM": ["Our DFT code then relaxed the perfect cell and three of the defect's structures in DD-RSH-CAM, on the same lattice. The perfect cell's atoms moved by up to 0.02 Å, which gained 0.03 eV, and the defect's structures were given the same moves beforehand. The valence-band top and the gap of 3.37 eV are DD-RSH-CAM's by our DFT code for the crystal's own cell, whose atoms were relaxed likewise, but on a k-mesh and with its symmetry kept. That widened the gap by 0.01 eV. DD-RSH-CAM's share of exact exchange falls from 100% at short range to 17% at long range, which is the inverse of the crystal's electronic permittivity, and is half way between at 0.4 Å.", "At each structure's end our DFT code searched for a lower electronic state, with the net spin free. The atoms were held in that search, so it can miss a state that is lower only once they have moved. For the states that count it found none more than 0.03 eV lower.", "With r²SCAN, VASP also relaxed the states that are stable or nearly so in a larger supercell, of 96 atoms whose images lie 14.1 Å apart, and corrected them likewise. That changed their energies by −0.02 eV at +1. DD-RSH-CAM wasn't run in that cell, and its energies at those charges are given the same changes. Any other charge takes the change of the nearest one that was repeated.", "As the Fermi level rises through the gap, the defect's charge goes from +1 to 0. (+1/0) is shallow: no deeper state of its electron was found, and a hydrogen-like model with a calculated band mass of 0.16 free-electron masses binds it by roughly 0.028 eV. No negative state was found to be stable in the gap (though the crossing (+1/−1) lies only 0.28 eV inside the conduction band).", "Counting from the valence-band top, the study from r²SCAN's energies, in HSE06's gap of 2.6 eV, has (+1/0) shallow, about 0.028 eV from the conduction-band bottom by a hydrogen-like model.", "At a charge of +1, it has 1 Mg at 2.80 Å and 3 Zn at 2.81 Å, where Se had 3 Zn at 2.47 Å and 1 Mg at 2.53 Å.", "At a charge of −1 it can rearrange, but the best such structure that was found misses being stable by 0.58 eV where it comes nearest: it has 1 Mg at 2.76 Å and 2 Zn at 2.77 to 2.81 Å, where Se had 3 Zn at 2.47 Å and 1 Mg at 2.53 Å (of which 1 Zn is now 3.76 Å away), and one Zn atom has moved 1.4 Å away from the defect's site.", "The defect's own relaxation in DD-RSH-CAM gained 0.00 eV at +1, 0.01 eV at 0 and 0.04 eV at −1.", "A shallow level's depth isn't the hybrid's own, since the model takes the mass and permittivity that the study in r²SCAN used."]}, "run_times": ["HSE06 single point, with a search for lower states, in our DFT code (48 atoms): 113 s on 8 vCPUs (AMD EPYC).", "HSE06 relaxation, with a search for lower states, in our DFT code, 4 runs (48 atoms): 54 to 405 s each on 8 vCPUs (AMD EPYC, Intel Xeon).", "HSE06 band edges of the host in our DFT code (8 atoms): 8 s on 16 vCPUs (AMD EPYC).", "HSE06 relaxation of the host's own cell in our DFT code (8 atoms): 14 s on 8 vCPUs (AMD EPYC).", "HSE06 band edges of the host in our DFT code (8 atoms): 13 s on 8 vCPUs (AMD EPYC).", "DD-RSH-CAM single point, with a search for lower states, in our DFT code (48 atoms): 151 s on 8 vCPUs (AMD EPYC).", "DD-RSH-CAM relaxation, with a search for lower states, in our DFT code, 4 runs (48 atoms): 108 to 417 s each on 8 vCPUs (AMD EPYC, Intel Xeon).", "DD-RSH-CAM band edges of the host in our DFT code (8 atoms): 13 s on 16 vCPUs (AMD EPYC).", "DD-RSH-CAM relaxation of the host's own cell in our DFT code (8 atoms): 32 s on 8 vCPUs (Intel Xeon).", "DD-RSH-CAM band edges of the host in our DFT code (8 atoms): 18 s on 8 vCPUs (Intel Xeon).", "HSE06 single point of a reference in our DFT code, 2 runs (3 to 4 atoms): 17 s each on 8 vCPUs (AMD EPYC).", "r²SCAN single point, with a search for lower states, in our DFT code, 2 runs (48 atoms): 40 to 47 s each on 8 vCPUs (AMD EPYC).", "r²SCAN single point of a reference in our DFT code, 2 runs (3 to 4 atoms): 3 to 11 s each on 8 vCPUs (AMD EPYC)."]}